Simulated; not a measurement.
{"formula": "KCeP4O12", "space_group": "P2_1/c", "property": "Bader charges", "method": {"name": "r²SCAN+U (U = 1 eV on Ce), with Bader's analysis of the density", "program": "our DFT code", "known_error": "In our tests on over 100 crystals, our DFT code's and VASP's mean charges of an element differed by 0.01 e in the median, and by about 0.3 e at most, in perchlorates, where our DFT code's match a calculation with all the electrons."}, "notes": ["Sites are numbered by element in the order of the structure's list, and are given only where an element's atoms differ by 0.05 e or more.", "A Bader charge is not an oxidation state: in a salt it's usually smaller, and in an alloy it also counts how the atoms share the space.", "Our own script averages the atoms' charges, and gives any maximum of the density on a bond between two like atoms of a non-metal or metalloid to those atoms.", "The remaining notes are on the crystal's structure and ground state.", "In our tests on UO₂, CeO₂ and CeF₃, the gap in r²SCAN+U was about 1 to 3 eV too narrow (against the measured gaps in Chen and Kaltsoyannis, J. Phys. Chem. C 126, 11426, 2022; Lukens et al., Chemical Science, 2023; and Itoh et al., Journal of Luminescence, 2009).", "r²SCAN+U can choose the wrong magnetic order, or give one to a crystal that really has none."], "caution": "The crystal's structure or ground state is in some doubt; see the notes after the results.", "values": {"mean_charges_e": {"K": 0.88, "Ce": 2.38, "P": 3.88, "O": -1.56}, "charges_of_unlike_sites_e": {"O1": -1.61, "O2": -1.54, "O3": -1.61, "O4": -1.54, "O5": -1.54, "O6": -1.55, "O7": -1.6, "O8": -1.55, "O9": -1.55, "O10": -1.6, "O11": -1.54, "O12": -1.54}, "mean_basin_volumes_Å3": {"K": 18.6, "Ce": 17.6, "P": 2.9, "O": 16.3}}, "structure": {"cell": {"a": 7.434, "b": 13.29, "c": 12.606, "beta": 126.07}, "sites": [["K", "4e", 0.066, 0.2248, 0.0687], ["Ce", "4e", 0.4679, 0.217, 0.9769], ["P", "4e", 0.012, 0.5978, 0.2458], ["P", "4e", 0.1041, 0.6132, 0.7424], ["P", "4e", 0.3548, 0.6258, 0.1996], ["P", "4e", 0.4549, 0.0889, 0.701], ["O", "4e", 0.0709, 0.5152, 0.8012], ["O", "4e", 0.1045, 0.1398, 0.8874], ["O", "4e", 0.108, 0.6203, 0.1629], ["O", "4e", 0.1906, 0.6026, 0.39], ["O", "4e", 0.1896, 0.1617, 0.3075], ["O", "4e", 0.2039, 0.6899, 0.8485], ["O", "4e", 0.2783, 0.579, 0.7131], ["O", "4e", 0.3448, 0.7073, 0.1153], ["O", "4e", 0.3713, 0.156, 0.5863], ["O", "4e", 0.3755, 0.5225, 0.1429], ["O", "4e", 0.3915, 0.1116, 0.7908], ["O", "4e", 0.4761, 0.1319, 0.1558]], "relaxed_in": "r²SCAN+U (U = 1 eV on Ce)", "starting_structure": "a calculated one from the Materials Project"}, "ground_state": {"method": "r²SCAN+U", "program": "our DFT code", "energy_above_hull_meV_per_atom": 0, "magnetic_order": "ferromagnetic", "kind_of_order_is_decided_in_this_method": false}, "notes_on_the_results": {"notes": ["The basins leave out 4% of the cell, where the density is under 0.001 electrons per bohr³.", "The remaining notes are on the crystal's structure and ground state.", "The magnetic order is undecided, since the lowest states are too close to rank with confidence."]}, "run_times": {"this_property": ["Our DFT code, r²SCAN+U single point with Bader charges (72 atoms, 40 k-points, spin-polarised): 6.3 min on 16 vCPUs (AMD EPYC)."]}}